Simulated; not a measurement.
{"formula": "Mn2SiO4", "space_group": "Pnma", "property": "relaxed structure and formation energy", "method": {"name": "r²SCAN+U (U = 1.7 eV on Mn)", "program": "dft", "known_error": "On oxides and halides with a U in our tests, it missed measured formation enthalpies by 0.03 eV per atom and volumes by 1% on average. Its competing phases and elements may have used any of our builds. Put on one zero, their energies agreed within 0.13 meV per atom in nine of ten, but about one magnetic run in fifty ended in another state."}, "notes": ["A learned potential took the relaxation's first steps, and DFT finished it. No distortion of lower symmetry was looked for, except any that an order of spins or orbitals brings, so the crystal may be unstable against one.", "The hull is built from a list of measured and predicted phases of these elements, in the same method. Most of those were relaxed by a learned potential and then loosely by DFT, which in a few left the potential's cell as it was.", "The energies of the metals with a U, and of O₂, F₂ and Cl₂, each have a shift that is fitted to measured formation enthalpies.", "A label such as Mn1 counts that element's sites, in the structure's order.", "The formation energy is relative to Mn's fitted energy, diamond Si and O₂'s fitted energy.", "In our tests on oxides of divalent Mn or Ni, the gap in r²SCAN with a U was mostly too narrow, by up to 1.8 eV.", "r²SCAN+U can choose the wrong magnetic order, or give one to a crystal that really has none."], "values": {"formation_energy_eV_per_atom": -2.529, "energy_above_hull_meV_per_atom": 0, "band_gap_eV": 2.8, "gap_is_direct": true, "least_direct_gap_eV": 2.8, "density_g_per_cm3": 4.12, "volume_Å3_per_atom": 11.63, "magnetic_order": "antiferromagnetic", "kind_of_order_is_decided_in_this_method": true, "net_moment_μB_per_formula_unit": 0.0, "dimensions_of_bonding": 3, "is_polar": false, "nearest_neighbours_Å": {"Si–O": 1.62, "Mn–O": 2.13}, "neighbours": {"Mn1": "6 O (2 at 2.17, 2 at 2.20 and 2 at 2.25 Å) [MnO₆ octahedron, angles 72 to 108°]", "Mn2": "6 O at 2.13 to 2.33 Å [MnO₆ octahedron, angles 68 to 116°]", "Si": "4 O (1 at 1.62, 2 at 1.64 and 1 at 1.66 Å) [SiO₄ tetrahedron, angles 103 to 115°]", "O1": "1 Si at 1.66 Å and 3 Mn (1 at 2.13 and 2 at 2.17 Å)", "O2": "1 Si at 1.62 Å and 3 Mn (2 at 2.20 and 1 at 2.28 Å)", "O3": "1 Si at 1.64 Å and 3 Mn (1 at 2.15, 1 at 2.25 and 1 at 2.33 Å)"}, "shortest_distances_of_other_pairs_Å": {"Mn–Si": 2.81, "Mn–Mn": 3.14, "Si–Si": 3.81}, "lowest_mixture_of_other_formulas": [{"formula": "MnSiO3", "space_group": "P-1", "share_of_atoms": 0.714, "formation_energy_eV_per_atom": -2.711, "structure_is_from": "the Materials Project"}, {"formula": "MnO", "space_group": "Fm-3m", "share_of_atoms": 0.286, "formation_energy_eV_per_atom": -1.97, "structure_is_from": "the Materials Project"}], "energy_above_that_mixture_meV_per_atom": -30}, "measured": ["Measured at an unlisted temperature: a = 10.600 Å, b = 6.258 Å and c = 4.903 Å (Yamazaki and Toraya, Journal of Applied Crystallography, 1999; COD 9015849). The relaxed volume is 0.1% larger. In the measured cell, the relaxed fractional coordinates put every atom within 0.03 Å of its measured place.", "The measured bulk modulus is 129.8 GPa, at room temperature, by Brillouin spectroscopy, on single-crystal grains (Lin and Chen, European Journal of Mineralogy, 2011).", "The measured isotropic shear modulus is 53.1 GPa, at room temperature, by Brillouin spectroscopy, on single-crystal grains (Lin and Chen, European Journal of Mineralogy, 2011).", "The measured isotropic Poisson's ratio is 0.32, at room temperature, by Brillouin spectroscopy, on single-crystal grains (Lin and Chen, European Journal of Mineralogy, 2011).", "The measured Debye temperature is 533 K, from the elastic constants, on a single crystal (assessed by Robie, USGS Open-File Report 88-663, 1988).", "The measured melting point is 1618 K (quoted by Kracek, Geological Survey Bulletin 1144-D, 1963).", "The measured heat capacity is 18.39 J/(K·mol of atoms), at 298 K (assessed by Robie and Hemingway, U.S. Geological Survey Bulletin 2131, 1995).", "The measured standard entropy is 22.27 J/(K·mol of atoms), at 298 K (assessed by Robie and Hemingway, U.S. Geological Survey Bulletin 2131, 1995).", "The measured refractive index is 1.768, for light of 656 nm polarised along a, the least index, by the double-variation immersion method, on small synthetic crystals (Greer, American Mineralogist, 1932). In this crystal's measurements the axes have been renamed where needed, so that they should be the calculated cell's. The papers may name them otherwise.", "The measured birefringence is 0.0423, for light of 589 nm, optically negative, by the double-variation immersion method, on small synthetic crystals (Greer, American Mineralogist, 1932).", "The measured elastic constant C₄₄ is 55.6 GPa, by ultrasonic resonance, on a single crystal (quoted by Lin and Chen, European Journal of Mineralogy, 2011). In this crystal's measurements the axes have been renamed where needed, so that they should be the calculated cell's. The papers may name them otherwise.", "The measured elastic constant C₆₆ is 45.1 GPa, at room temperature, by Brillouin spectroscopy, on single-crystal grains (Lin and Chen, European Journal of Mineralogy, 2011). In this crystal's measurements the axes have been renamed where needed, so that they should be the calculated cell's. The papers may name them otherwise.", "Measured: density 4.128 g/cm³ (olivine, 298 K, X-ray).", "Measured: density 4113 kg/m³ (tephroite).", "Measured: density 4.044 g/cm³ (tephroite).", "Measured: formation enthalpy -1731.5 kJ/mol, or -2.5637 eV/atom (tephroite, 298.15 K).", "Measured: formation enthalpy -413.5 kcal/mol (tephroite, 298 K).", "Measured: formation enthalpy -413.5 kcal/mol, or -2.562 eV/atom (tephroite, 298 K).", "Measured: volume 11.62 Å³/atom (diffraction)."], "structure": {"cell": {"a": 10.586, "b": 6.273, "c": 4.903}, "sites": [["Mn", "4a", 0, 0, 0], ["Mn", "4c", 0.219, 0.25, 0.486], ["Si", "4c", 0.4034, 0.25, 0.9269], ["O", "4c", 0.0467, 0.25, 0.7105], ["O", "4c", 0.4063, 0.25, 0.2575], ["O", "8d", 0.164, 0.5415, 0.2867]], "relaxed_in": "r²SCAN+U (U = 1.7 eV on Mn)", "before_relaxation": {"source": "a measured one from the Crystallography Open Database", "space_group": "Pnma", "cell": {"a": 10.6, "b": 6.258, "c": 4.903}, "sites": [["Mn", "4a", 0, 0, 0], ["Mn", "4c", 0.2197, 0.25, 0.488], ["Si", "4c", 0.4034, 0.25, 0.9275], ["O", "4c", 0.044, 0.25, 0.711], ["O", "4c", 0.4069, 0.25, 0.2577], ["O", "8d", 0.1636, 0.5417, 0.2874]]}}, "notes_on_the_results": {"notes": ["Through its 6 O, Mn1 shares edges with 4 Mn and 2 Si, and corners with 4 Mn (Mn–O–Mn 113 to 122°) and 2 Si. Through its 6 O, Mn2 shares edges with 2 Mn and 1 Si, and corners with 8 Mn (Mn–O–Mn 113 to 128°) and 4 Si. Through its 4 O, Si shares edges with 3 Mn, and corners with 6 Mn.", "Another structure of this formula, one built by analogy in space group Fd-3m, lies 69 meV per atom above the crystal.", "The relaxed crystal is itself among the listed phases, one from the Materials Project, and the Materials Project or the COD lists a sample in its space group.", "Occupations of the d shells' natural orbitals, out of 1 for each spin, with U = 1.7 eV on Mn: Mn1, majority 1.00 × 2, 0.99 × 3 and minority 0.10, 0.09, 0.03, 0.02 × 2; Mn2, majority 1.00 × 2, 0.99 × 3 and minority 0.08, 0.07, 0.03 × 2, 0.02.", "The band gap is direct, at Γ. The valence bands are as high at the zone-boundary point k = (0.5, 0, 0), to within 0.01 eV. Here k is in the reciprocal axes of the conventional cell."]}, "run_times": {"relaxation_and_ground_state": ["The learned potential PET-OMat, first guess at the structure, which DFT may not use (28 atoms): 11 s on 4 vCPUs (Intel Xeon).", "r²SCAN+U single point, 6 runs (28 atoms, spin-polarised): from 14 s to 25 s (both of those: 36 k-points, light settings) on 4 vCPUs (AMD EPYC), summing to 1.8 min.", "r²SCAN+U single point, 36 runs (spin-polarised): from 7 s (28 atoms, 36 k-points, light settings) to 29 s (28 atoms, 120 k-points) on 16 vCPUs (AMD EPYC), summing to 7.8 min.", "r²SCAN+U relaxation, 3 runs (28 atoms, spin-polarised, 5 steps): from 12 s (36 k-points) to 49 s (120 k-points) on 16 vCPUs (AMD EPYC), summing to 76 s.", "r²SCAN+U single point with band energies, 2 runs (28 atoms, 120 k-points, spin-polarised): 21 s (bands at 20 k-points) and 28 s (bands at 89 k-points) on 16 vCPUs (AMD EPYC).", "Together these used 2.8 vCPU-hours."]}}